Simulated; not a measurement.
{"formula": "LuTiO3I", "space_group": "C2/m", "property": "relaxed structure and formation energy", "method": {"name": "r²SCAN+rVV10", "program": "dft", "known_error": "On layered crystals in our tests, it missed measured formation enthalpies by 0.08 eV per atom and volumes by 1.9% on average. Its competing phases and elements may have used any of our builds. Put on one zero, their energies agreed within 0.13 meV per atom in nine of ten, but about one magnetic run in fifty ended in another state."}, "notes": ["A learned potential took the relaxation's first steps, and DFT finished it. No distortion of lower symmetry was looked for, except any that an order of spins or orbitals brings, so the crystal may be unstable against one.", "The values with spin–orbit coupling rest on a further run, with no atom moved. All the others leave it out.", "The hull is built from a list of measured and predicted phases of these elements, in the same method. Most of those were relaxed by a learned potential and then loosely by DFT, which in a few left the potential's cell as it was.", "In our tests the cohesive energies of 22 transition metals missed by 0.4 eV per atom on average, and a compound carries its elements' errors in proportion.", "A label such as O1 counts that element's sites, in the structure's order.", "Our list of phases has no other structure of this formula, so none was compared.", "The gap in r²SCAN+rVV10 is typically 20 to 30% too narrow, by our tests.", "With spin–orbit coupling a gap in r²SCAN+rVV10 is usually too narrow, so it needn't be nearer the real one than the gap without."], "values": {"formation_energy_eV_per_atom": -3.147, "energy_above_hull_meV_per_atom": 19, "cohesive_energy_eV_per_atom": 6.4, "band_gap_eV": 1.96, "gap_is_direct": false, "least_direct_gap_eV": 2.03, "density_g_per_cm3": 5.97, "volume_Å3_per_atom": 18.43, "magnetic_order": "none", "formation_energy_with_spin_orbit_eV_per_atom": -3.141, "band_gap_with_spin_orbit_eV": 1.83, "least_direct_gap_with_spin_orbit_eV": 1.93, "dimensions_of_bonding": 2, "is_polar": false, "nearest_neighbours_Å": {"Ti–O": 1.83, "Lu–O": 2.11, "Lu–I": 3.15}, "neighbours": {"Lu": "4 O (1 at 2.11, 2 at 2.13 and 1 at 2.43 Å), 3 I (2 at 3.15 and 1 at 3.30 Å) and 2 Ti at 3.26 Å", "Ti": "6 O at 1.83 to 2.09 Å [TiO₆ octahedron, uneven bonds, angles 79 to 102°]", "O1": "2 Ti at 1.83 and 2.07 Å and 1 Lu at 2.11 Å", "O2": "1 Ti at 1.85 Å and 2 Lu at 2.13 Å", "O3": "3 Ti (2 at 1.99 and 1 at 2.09 Å) and 1 Lu at 2.43 Å", "I": "3 Lu (2 at 3.15 and 1 at 3.30 Å)"}, "shortest_distances_of_other_pairs_Å": {"Ti–Ti": 3.0, "Lu–Lu": 3.9}, "lowest_mixture_of_other_formulas": [{"formula": "TiO2", "space_group": "Pbcn", "share_of_atoms": 0.5, "formation_energy_eV_per_atom": -3.38, "structure_is_from": "the Materials Project"}, {"formula": "LuOI", "space_group": "P4/nmm", "share_of_atoms": 0.5, "formation_energy_eV_per_atom": -2.952, "structure_is_from": "the Materials Project"}], "energy_above_that_mixture_meV_per_atom": 19}, "structure": {"cell": {"a": 9.49, "b": 3.897, "c": 12.275, "beta": 103}, "sites": [["Lu", "4i", 0.2585, 0, 0.2298], ["Ti", "4i", 0.1255, 0, 0.9445], ["O", "4i", 0.0717, 0, 0.0989], ["O", "4i", 0.1732, 0, 0.8066], ["O", "4i", 0.3303, 0, 0.0517], ["I", "4i", 0.3989, 0, 0.6344]], "relaxed_in": "r²SCAN+rVV10", "before_relaxation": {"source": "a calculated one, made by putting other elements into a structure from the Materials Project or the Crystallography Open Database and relaxing it with the learned potential PET-OMat", "space_group": "C2/m", "cell": {"a": 9.588, "b": 3.917, "c": 13.019, "beta": 101.71}, "sites": [["Lu", "4i", 0.2499, 0, 0.216], ["Ti", "4i", 0.1268, 0, 0.9459], ["O", "4i", 0.0678, 0, 0.094], ["O", "4i", 0.1808, 0, 0.8162], ["O", "4i", 0.3269, 0, 0.0514], ["I", "4i", 0.4071, 0, 0.6509]]}}, "notes_on_the_results": {"notes": ["Through its 4 O and 3 I, Lu shares edges with 2 Lu and 3 Ti, and corners with 4 Lu and 1 Ti. Through its 6 O, Ti shares edges with 3 Lu and 3 Ti, and corners with 1 Lu and 2 Ti (Ti–O–Ti 156°).", "The strongest bonds, judged by their lengths, form layers, and the shortest contact between those is I–I at 4.17 Å.", "The formation energy is relative to hcp Lu (ferromagnetic in r²SCAN+rVV10, unlike the real metal; the moments lower that metal by about 25 meV per Lu atom), ω-Ti (lower in r²SCAN+rVV10 than its usual form), O₂ molecules and solid I₂.", "The TiO₂ in the mixture lies 9 meV per atom below its usual form, which is in space group P4_2/mnm (COD 9001681).", "No moments survive from a start with parallel spins.", "The band gap is indirect, from Γ to the zone-boundary point k = (1, 0, 0). The least direct gap lies at a point near k = (0.5, 0, −0.22). Here k is in the reciprocal axes of the conventional cell."]}, "run_times": {"relaxation_and_ground_state": ["r²SCAN+rVV10 single point, 2 runs (12 atoms): 13 s (30 k-points) and 17 s (48 k-points, spin-polarised) on 4 vCPUs (Intel Xeon).", "r²SCAN+rVV10 relaxation, 2 runs (12 atoms): 10 s (200 k-points, 2 steps) and 21 s (48 k-points, 8 steps) on 16 vCPUs (Intel Xeon).", "r²SCAN+rVV10 single point with band energies (12 atoms, 48 k-points, bands at 102 k-points): 18 s on 16 vCPUs (Intel Xeon).", "r²SCAN+rVV10 single point with band energies (12 atoms, 48 k-points, bands at 21 k-points): 19 s on 4 vCPUs (Intel Xeon).", "r²SCAN+rVV10+SOC single point with band energies, 2 runs (12 atoms, 30 k-points): 16 s (bands at 11 k-points) and 20 s (with a search for the band edges over many further k-points) on 16 vCPUs (Intel Xeon).", "Together these used 26 vCPU-minutes."]}}